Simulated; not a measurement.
{"material": "amorphous SiTiO₄ on monolayer WS₂", "family": "amorphous insulators on monolayer channels", "design": {"channel": "WS2", "host": "Si", "guest": "Ti", "share": 0.5, "nitrogen": 0}, "what": "one periodic stack of amorphous SiTiO₄ and monolayer WS₂, with two interfaces", "formula": "Ti20W12H8O84S24Si20", "method": "A stack is periodic, with one perfect trigonal prismatic sheet of 12 formula units between the two faces of a film of the insulator. The film was melted and quenched alone by the learned potential PET-MAD, with every mass set to 25 u, and four hydrogens on each face, which extra anions balance (two H₂O in an oxide). Restraints kept it within 21 Å, the anions apart, and each hydrogen on an anion near its face. That potential, with D3's dispersion, laid the sheet on the film and set the stack's height. Then r²SCAN+rVV10 relaxed its atoms for up to about eight steps at Γ, and r²SCAN at one other k-point lined up the sheet and the film's middle by the potentials at their atoms. The insulator's edges are medians over 6 cells of the glass alone, which PET-MAD quenched and r²SCAN relaxed. They are from PBE0 with 1/ε∞ of exact exchange, in one snapshot of PET-MAD's zero-point and 300 K vibrations. The sheet is cut from the 2H crystal, as r²SCAN+rVV10 relaxes that. Its edges are the free sheet's in HSE06, each moved as spin–orbit coupling moves r²SCAN's. The code is our DFT code, but for the crystal, the spin–orbit shifts and the glass's ε∞, which are VASP's.", "check_against_measurements": {"summary": "This method failed its check, against 20 barriers for holes by photoemission on MoS₂ and WS₂ of one or more layers. A change of insulator was 1.31 eV off (root mean square), where 0.5 was allowed and predicting no change gives 1.28. The values were 1.0 eV off, and the worst, one each of TiO₂ and ZnO, 2.5 eV. Three changes of channel on silica were 0.95 eV off, against 0.57. Six conduction edges by internal photoemission were from 0.4 eV too low to 1.4 eV too high. These figures are from before hydrogen was tethered to the anions in the melt. The channel's gap, which the barrier for electrons subtracts, is unchecked, as are the density, the permittivity and the bonds.", "properties": {}}, "caveats": ["The barriers rest on the dipoles of the film's faces, which the potential and the assumed amount of hydrogen set, and the standard errors leave that out. The potential feels no long-range field, and nothing keeps a film unpolarised. So a stack's barriers are for the film's middle, between faces whose own can differ by 2 eV. An insulator that is grown on a sheet may meet it quite differently, and its screening of the sheet's gap isn't included.", "A stack has a gap if r²SCAN gives it over 0.3 eV at its one k-point. The others are averaged in, and the mean is unsound if they are the majority.", "By our own rule, a cell is partly crystallised if its cations' strongest Bragg peak is over half a perfect crystal's. Glassy ones have 0.15 to 0.4 of it, and some lie between.", "The hybrid's gaps of these glasses can miss those of real films by about 2 eV either way. Silica's is 9.9 eV against a measured 8.9 (Afanas'ev and Stesmans, 2000).", "The quick quench leaves defects in some films, such as molecules of water, or silicon with under four anions."], "against_photoemission": "This very pair wasn't compared. In the check's SiO₂ on monolayer WS₂, the barrier for holes is 0.97 eV above one group's measured value. In the check's SiO₂ on multilayer WS₂, the insulator's conduction edge over the channel's valence edge is 0.59 eV above one group's measured value, and the barrier for holes is 0.85 eV above one group's measured value. This design may miss by another amount.", "this_stack": {"electron_barrier_ev": 1.278, "hole_barrier_ev": 3.211, "r2scan_gap_at_one_k_point_ev": 2.299}, "mean_of_all_stacks": {"electron_barrier_ev": 0.692, "hole_barrier_ev": 3.798, "percent_with_a_gap": 100.0}, "partly_crystallised": false, "strongest_bragg_peak_of_the_cations": 0.208, "closest_pair_across_without_hydrogen": {"atoms": "S–O", "angstrom": 3.05}, "hydrogens_on_no_anion": 0, "oxygens_with_two_or_more_hydrogens": 0, "silicons_with_under_four_anions": 0, "quench_ps": 13.8, "structure_from_learned_potential": {"lattice_angstrom": [[10.97, 0.0, 0.0], [-5.485, 9.5, 0.0], [0.0, 0.0, 26.283]], "sites_fractional": [["W", 0.1746, 0.6754, 0.0584], ["S", 0.8421, 0.343, 0.9995], ["S", 0.8414, 0.3421, 0.118], ["W", 0.3412, 0.0085, 0.058], ["S", 0.0076, 0.6763, 0.9999], ["S", 0.0091, 0.6764, 0.1184], ["W", 0.1743, 0.1756, 0.0577], ["S", 0.8413, 0.8411, 0.0002], ["S", 0.8415, 0.8431, 0.1183], ["W", 0.3418, 0.5094, 0.0585], ["S", 0.0075, 0.1757, 0.9987], ["S", 0.0089, 0.1761, 0.1176], ["W", 0.5076, 0.8417, 0.0581], ["S", 0.1749, 0.5089, 0.999], ["S", 0.1752, 0.5094, 0.1179], ["W", 0.5087, 0.3426, 0.0585], ["S", 0.174, 0.0082, 0.9986], ["S", 0.1751, 0.0105, 0.1169], ["W", 0.6737, 0.6751, 0.059], ["S", 0.3426, 0.3433, 0.9991], ["S", 0.3405, 0.341, 0.1171], ["W", 0.8421, 0.0094, 0.0586], ["S", 0.508, 0.6752, 0.9989], ["S", 0.5073, 0.6764, 0.1179], ["W", 0.6747, 0.1758, 0.0584], ["S", 0.3409, 0.8415, 0.9987], ["S", 0.3413, 0.8424, 0.1174], ["W", 0.8415, 0.5094, 0.059], ["S", 0.5085, 0.1757, 0.9988], ["S", 0.5071, 0.1749, 0.1176], ["W", 0.0083, 0.8424, 0.059], ["S", 0.6756, 0.5094, 0.9993], ["S", 0.6746, 0.5091, 0.1184], ["W", 0.0086, 0.3424, 0.0584], ["S", 0.6751, 0.009, 0.999], ["S", 0.6748, 0.0087, 0.1172], ["O", 0.5633, 0.3894, 0.7431], ["Si", 0.4948, 0.7125, 0.4349], ["Si", 0.3904, 0.0399, 0.5148], ["O", 0.3076, 0.3617, 0.442], ["O", 0.5458, 0.0231, 0.2232], ["Ti", 0.2144, 0.8724, 0.3454], ["O", 0.1241, 0.8685, 0.7151], ["O", 0.2423, 0.64, 0.6949], ["O", 0.4534, 0.2205, 0.2672], ["O", 0.02, 0.8883, 0.5492], ["Ti", 0.4805, 0.5726, 0.2771], ["O", 0.0812, 0.5244, 0.7936], ["O", 0.3848, 0.4933, 0.2198], ["O", 0.7875, 0.1357, 0.466], ["O", 0.0721, 0.3716, 0.7027], ["O", 0.0213, 0.2633, 0.4333], ["O", 0.0904, 0.2745, 0.5834], ["O", 0.2964, 0.4667, 0.6378], ["Ti", 0.6921, 0.5633, 0.7211], ["O", 0.6314, 0.5136, 0.2824], ["O", 0.742, 0.6915, 0.5257], ["O", 0.5487, 0.1917, 0.8038], ["Ti", 0.8078, 0.6835, 0.285], ["O", 0.1843, 0.696, 0.3408], ["Ti", 0.4083, 0.0409, 0.253], ["O", 0.7113, 0.4345, 0.5585], ["Si", 0.3904, 0.1617, 0.6217], ["O", 0.265, 0.8802, 0.5131], ["O", 0.3995, 0.4232, 0.3248], ["Si", 0.9957, 0.3531, 0.5801], ["O", 0.4148, 0.2261, 0.3799], ["Ti", 0.8338, 0.8468, 0.5663], ["Si", 0.7767, 0.7654, 0.398], ["O", 0.8176, 0.7922, 0.3384], ["O", 0.6945, 0.6854, 0.7707], ["O", 0.5546, 0.7692, 0.8655], ["Si", 0.7857, 0.8565, 0.7628], ["O", 0.7711, 0.8931, 0.7046], ["O", 0.002, 0.5644, 0.8954], ["O", 0.083, 0.4933, 0.6155], ["O", 0.1051, 0.9134, 0.3068], ["Ti", 0.0281, 0.3522, 0.7696], ["O", 0.8368, 0.2813, 0.6028], ["O", 0.3593, 0.5104, 0.8462], ["O", 0.8505, 0.9139, 0.4268], ["O", 0.4564, 0.6109, 0.4841], ["Si", 0.4187, 0.4474, 0.4878], ["O", 0.396, 0.6664, 0.303], ["O", 0.9507, 0.6268, 0.5076], ["Si", 0.618, 0.0381, 0.4614], ["O", 0.992, 0.3924, 0.5206], ["O", 0.1403, 0.297, 0.7994], ["Si", 0.6488, 0.7889, 0.6643], ["O", 0.5782, 0.1143, 0.4165], ["Si", 0.1771, 0.4947, 0.663], ["O", 0.3866, 0.9706, 0.3161], ["O", 0.3718, 0.8948, 0.7333], ["Si", 0.4071, 0.6731, 0.8362], ["O", 0.3894, 0.1413, 0.4689], ["O", 0.5423, 0.0487, 0.5126], ["O", 0.6546, 0.0477, 0.8692], ["O", 0.9391, 0.7729, 0.2332], ["O", 0.6594, 0.7367, 0.2554], ["Ti", 0.7288, 0.3653, 0.6162], ["O", 0.5546, 0.4295, 0.4738], ["Ti", 0.0889, 0.7779, 0.5425], ["O", 0.5513, 0.2567, 0.6409], ["O", 0.2933, 0.2335, 0.6265], ["Ti", 0.5062, 0.3416, 0.321], ["Ti", 0.1777, 0.3284, 0.3914], ["O", 0.8243, 0.9445, 0.8914], ["O", 0.8653, 0.0012, 0.5294], ["O", 0.5098, 0.7947, 0.6814], ["Si", 0.0841, 0.9187, 0.2457], ["Si", 0.6911, 0.9239, 0.8582], ["Ti", 0.9111, 0.344, 0.4588], ["O", 0.6889, 0.8376, 0.607], ["O", 0.8448, 0.2555, 0.7917], ["O", 0.7522, 0.3787, 0.4559], ["Si", 0.2764, 0.6198, 0.347], ["O", 0.1935, 0.9323, 0.4068], ["Ti", 0.9345, 0.0663, 0.4678], ["Ti", 0.701, 0.2085, 0.8351], ["O", 0.3531, 0.6632, 0.4026], ["Ti", 0.9685, 0.7086, 0.6591], ["O", 0.2054, 0.27, 0.8933], ["Ti", 0.7601, 0.5472, 0.5016], ["O", 0.6637, 0.377, 0.3656], ["O", 0.09, 0.7306, 0.6102], ["O", 0.9498, 0.9074, 0.776], ["O", 0.7476, 0.3485, 0.8826], ["O", 0.388, 0.1234, 0.5636], ["O", 0.5661, 0.8758, 0.4504], ["O", 0.1523, 0.1652, 0.3701], ["O", 0.8869, 0.5973, 0.3234], ["Si", 0.2589, 0.3412, 0.5961], ["O", 0.0602, 0.0493, 0.2303], ["O", 0.3391, 0.1197, 0.7429], ["Ti", 0.1152, 0.6505, 0.8431], ["O", 0.295, 0.7107, 0.8617], ["Si", 0.2704, 0.3419, 0.8385], ["O", 0.8053, 0.5164, 0.6608], ["O", 0.3233, 0.0147, 0.6527], ["O", 0.9009, 0.6638, 0.7354], ["Ti", 0.2345, 0.1091, 0.4221], ["O", 0.0894, 0.7881, 0.8134], ["O", 0.6186, 0.6268, 0.6746], ["Si", 0.0149, 0.8075, 0.7645], ["Si", 0.2961, 0.9776, 0.7116], ["Si", 0.3873, 0.7578, 0.7216], ["O", 0.7368, 0.9418, 0.799], ["O", 0.1104, 0.0892, 0.471], ["O", 0.8159, 0.6492, 0.4216], ["O", 0.1725, 0.4509, 0.3462], ["O", 0.2327, 0.9421, 0.2217], ["O", 0.3516, 0.3929, 0.5442], ["O", 0.8925, 0.7965, 0.6335], ["Ti", 0.5584, 0.2678, 0.4274], ["Si", 0.4572, 0.2507, 0.7759], ["O", 0.9764, 0.4741, 0.4073], ["O", 0.6065, 0.6938, 0.4002], ["Ti", 0.8451, 0.5163, 0.3849], ["O", 0.416, 0.7035, 0.7753], ["O", 0.3761, 0.2912, 0.8176], ["H", 0.3905, 0.419, 0.2023], ["H", 0.1037, 0.129, 0.2527], ["H", 0.6085, 0.0521, 0.1945], ["H", 0.6734, 0.8298, 0.2606], ["H", 0.1175, 0.1825, 0.8925], ["H", 0.6824, 0.3414, 0.9086], ["H", 0.9039, 0.4859, 0.894], ["H", 0.8108, 0.8946, 0.923]]}, "structure_after_r2scan": {"lattice_angstrom": [[10.97, 0.0, 0.0], [-5.485, 9.5, 0.0], [0.0, 0.0, 26.283]], "sites_fractional": [["W", 0.1983, 0.6953, 0.0574], ["S", 0.8652, 0.3626, 0.9981], ["S", 0.8656, 0.3623, 0.1174], ["W", 0.3648, 0.0287, 0.0569], ["S", 0.0319, 0.6965, 0.9983], ["S", 0.0328, 0.6958, 0.1177], ["W", 0.1978, 0.1953, 0.0566], ["S", 0.8648, 0.8614, 0.9993], ["S", 0.8649, 0.8621, 0.1178], ["W", 0.3652, 0.5294, 0.0574], ["S", 0.03, 0.1947, 0.9977], ["S", 0.0329, 0.1965, 0.1172], ["W", 0.5313, 0.8617, 0.0574], ["S", 0.1986, 0.5289, 0.9974], ["S", 0.1986, 0.5289, 0.1172], ["W", 0.5325, 0.3623, 0.0573], ["S", 0.1975, 0.0279, 0.9972], ["S", 0.1994, 0.0307, 0.1165], ["W", 0.6974, 0.6949, 0.0582], ["S", 0.3664, 0.3631, 0.9977], ["S", 0.3646, 0.3607, 0.116], ["W", 0.8653, 0.0293, 0.0581], ["S", 0.532, 0.6956, 0.9978], ["S", 0.5308, 0.6954, 0.1176], ["W", 0.6985, 0.1958, 0.0576], ["S", 0.3651, 0.8616, 0.9974], ["S", 0.3645, 0.8622, 0.1169], ["W", 0.8657, 0.5295, 0.0579], ["S", 0.5324, 0.1958, 0.9974], ["S", 0.5309, 0.1951, 0.117], ["W", 0.0325, 0.8623, 0.0581], ["S", 0.6992, 0.5295, 0.998], ["S", 0.6981, 0.5285, 0.1177], ["W", 0.0321, 0.3625, 0.0574], ["S", 0.6987, 0.0289, 0.9982], ["S", 0.6979, 0.0287, 0.1172], ["O", 0.5562, 0.3804, 0.7434], ["Si", 0.4884, 0.7081, 0.4357], ["Si", 0.383, 0.0355, 0.5156], ["O", 0.2994, 0.3556, 0.4433], ["O", 0.5472, 0.0226, 0.2265], ["Ti", 0.2097, 0.8666, 0.346], ["O", 0.1156, 0.8605, 0.7155], ["O", 0.2339, 0.6357, 0.6949], ["O", 0.4441, 0.2125, 0.268], ["O", 0.0155, 0.8827, 0.5502], ["Ti", 0.4756, 0.5674, 0.2773], ["O", 0.0815, 0.5255, 0.7918], ["O", 0.3797, 0.4899, 0.22], ["O", 0.7801, 0.1302, 0.4679], ["O", 0.0656, 0.3659, 0.7031], ["O", 0.013, 0.2556, 0.4355], ["O", 0.0829, 0.2688, 0.5844], ["O", 0.2892, 0.4639, 0.6379], ["Ti", 0.6834, 0.5554, 0.721], ["O", 0.6255, 0.5077, 0.2834], ["O", 0.7356, 0.6865, 0.5252], ["O", 0.537, 0.1809, 0.8043], ["Ti", 0.8012, 0.6781, 0.2858], ["O", 0.177, 0.6887, 0.3406], ["Ti", 0.404, 0.0335, 0.2546], ["O", 0.7087, 0.4313, 0.5598], ["Si", 0.3813, 0.1562, 0.622], ["O", 0.2589, 0.8751, 0.5136], ["O", 0.3928, 0.4172, 0.3243], ["Si", 0.9866, 0.3456, 0.5812], ["O", 0.407, 0.2209, 0.3807], ["Ti", 0.8273, 0.8394, 0.5665], ["Si", 0.7697, 0.759, 0.3989], ["O", 0.8141, 0.7869, 0.3397], ["O", 0.6848, 0.6783, 0.77], ["O", 0.5505, 0.7672, 0.8646], ["Si", 0.7761, 0.8492, 0.7618], ["O", 0.7611, 0.8837, 0.7035], ["O", 0.996, 0.5526, 0.8939], ["O", 0.0727, 0.4865, 0.6163], ["O", 0.1039, 0.9131, 0.3075], ["Ti", 0.0215, 0.3497, 0.7701], ["O", 0.8277, 0.2719, 0.6041], ["O", 0.3567, 0.5085, 0.8447], ["O", 0.8434, 0.9067, 0.4286], ["O", 0.4497, 0.6058, 0.4848], ["Si", 0.4117, 0.4424, 0.4885], ["O", 0.3922, 0.6613, 0.3044], ["O", 0.9457, 0.6208, 0.507], ["Si", 0.6106, 0.0334, 0.4626], ["O", 0.9838, 0.3875, 0.5221], ["O", 0.132, 0.2943, 0.8011], ["Si", 0.6386, 0.7787, 0.6637], ["O", 0.5719, 0.1102, 0.4178], ["Si", 0.1691, 0.4898, 0.6635], ["O", 0.3832, 0.9655, 0.3183], ["O", 0.3661, 0.8913, 0.7323], ["Si", 0.4028, 0.671, 0.8355], ["O", 0.3819, 0.1361, 0.4695], ["O", 0.5353, 0.0449, 0.514], ["O", 0.6543, 0.0466, 0.8693], ["O", 0.9359, 0.7652, 0.235], ["O", 0.6565, 0.7321, 0.2565], ["Ti", 0.7211, 0.3579, 0.6173], ["O", 0.5473, 0.4235, 0.4746], ["Ti", 0.0824, 0.771, 0.5427], ["O", 0.5425, 0.2497, 0.6412], ["O", 0.2865, 0.2303, 0.6278], ["Ti", 0.4987, 0.3354, 0.3212], ["Ti", 0.1684, 0.3218, 0.3931], ["O", 0.8227, 0.9403, 0.8885], ["O", 0.8605, 0.9967, 0.531], ["O", 0.5005, 0.7873, 0.6799], ["Si", 0.0812, 0.912, 0.2462], ["Si", 0.6877, 0.9212, 0.8571], ["Ti", 0.9019, 0.3365, 0.4602], ["O", 0.6799, 0.8266, 0.6062], ["O", 0.8374, 0.2553, 0.7914], ["O", 0.7443, 0.3727, 0.4579], ["Si", 0.2711, 0.6146, 0.3477], ["O", 0.1873, 0.9254, 0.4077], ["Ti", 0.9292, 0.0603, 0.469], ["Ti", 0.6934, 0.2051, 0.8349], ["O", 0.3466, 0.6601, 0.4036], ["Ti", 0.9611, 0.6993, 0.6593], ["O", 0.2058, 0.2719, 0.8945], ["Ti", 0.7551, 0.5414, 0.5018], ["O", 0.6558, 0.3725, 0.367], ["O", 0.0833, 0.7239, 0.6104], ["O", 0.9403, 0.9, 0.7749], ["O", 0.7382, 0.3488, 0.8805], ["O", 0.3782, 0.1199, 0.5637], ["O", 0.5593, 0.871, 0.4519], ["O", 0.1448, 0.1596, 0.3712], ["O", 0.8816, 0.5918, 0.3244], ["Si", 0.252, 0.3372, 0.5968], ["O", 0.0533, 0.0381, 0.2282], ["O", 0.3289, 0.1132, 0.7427], ["Ti", 0.1101, 0.6461, 0.843], ["O", 0.2906, 0.7084, 0.861], ["Si", 0.2653, 0.3397, 0.8389], ["O", 0.7972, 0.5085, 0.6618], ["O", 0.3119, 0.008, 0.6523], ["O", 0.8918, 0.6556, 0.736], ["Ti", 0.2274, 0.102, 0.4222], ["O", 0.08, 0.7824, 0.8141], ["O", 0.6087, 0.6169, 0.6739], ["Si", 0.0057, 0.7998, 0.7647], ["Si", 0.2869, 0.9714, 0.7114], ["Si", 0.3804, 0.7533, 0.7209], ["O", 0.7292, 0.9375, 0.7974], ["O", 0.1043, 0.083, 0.4721], ["O", 0.8081, 0.6421, 0.4226], ["O", 0.1679, 0.4455, 0.3475], ["O", 0.2299, 0.934, 0.2228], ["O", 0.3453, 0.3881, 0.5451], ["O", 0.8845, 0.7869, 0.6343], ["Ti", 0.5513, 0.2639, 0.4283], ["Si", 0.4479, 0.2427, 0.7762], ["O", 0.9665, 0.4628, 0.4075], ["O", 0.5996, 0.6885, 0.4009], ["Ti", 0.8385, 0.5106, 0.3851], ["O", 0.4125, 0.7018, 0.7745], ["O", 0.3678, 0.2857, 0.8173], ["H", 0.3841, 0.417, 0.2008], ["H", 0.1138, 0.1305, 0.2418], ["H", 0.6, 0.0363, 0.1957], ["H", 0.6699, 0.8253, 0.2607], ["H", 0.1172, 0.1851, 0.8954], ["H", 0.6712, 0.3497, 0.9041], ["H", 0.8957, 0.4774, 0.892], ["H", 0.8151, 0.8923, 0.9201]]}, "definitions": "The barrier for holes is the channel's valence edge less the insulator's, and that for electrons is the insulator's conduction edge less the channel's. By our own rule, the glass's valence edge passes over one filled level for every 20 anions, which in oxides usually puts it 0.2 to 0.7 eV under the highest, and with nitrogen can put it further. Its conduction edge passes over up to as many empty levels that are spread over fewer than ten atoms.", "run_times": ["r²SCAN and HSE06 on the channel in our DFT code, 2 runs (3 to 12 atoms): 22 to 28 s each on 16 vCPUs (AMD EPYC, Intel Xeon).", "melt, quench and vibrations of the glass with PET-MAD, 6 runs (108 atoms): 1,523 to 1,794 s each on 4 vCPUs (AMD EPYC).", "r²SCAN relaxation of the glass in our DFT code, 6 runs (108 atoms): 120 to 545 s each on 16 vCPUs (AMD EPYC, Intel Xeon).", "levels of the glass in our DFT code, once with HSE06 and twice with dielectric-dependent PBE0, 6 runs (108 atoms): 301 to 599 s each on 16 vCPUs (AMD EPYC, Intel Xeon).", "melt and quench of the film with PET-MAD, 16 runs (132 atoms): 2,053 to 3,005 s each on 4 vCPUs (AMD EPYC).", "relaxation of the sheet on the film with PET-MAD and D3, 16 runs (168 atoms): 246 to 609 s each on 4 vCPUs (AMD EPYC, Intel Xeon).", "r²SCAN+rVV10 relaxation of the stack in our DFT code, 16 runs (168 atoms): 70 to 184 s each on 16 vCPUs (AMD EPYC, Intel Xeon)."]}